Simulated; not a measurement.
{"formula": "BaSr(CO3)2", "space_group": "C2/c", "property": "band gap", "method": {"name": "HSE06, without phonons or spin–orbit coupling, but for the values that name the coupling", "program": "dft"}, "notes": ["Coordinates of k are in the reciprocal axes of the conventional cell."], "structure": {"cell": {"a": 8.672, "b": 10.243, "c": 7.024, "beta": 111.14}, "sites": [["Ba", "4e", 0, 0.1452, 0.25], ["Sr", "4e", 0, 0.5985, 0.25], ["C", "8f", 0.2475, 0.3802, 0.28], ["O", "8f", 0.1074, 0.3809, 0.1302], ["O", "8f", 0.1711, 0.2266, 0.6656], ["O", "8f", 0.1997, 0.0135, 0.6187]], "relaxed_in": "r²SCAN", "starting_structure": "a calculated one from the Alexandria database"}, "values": {"band_gap_eV": 6.65, "gap_type": "indirect", "valence_top_at": "zone-boundary point k = (0, 1, 0)", "conduction_bottom_at": "Γ", "least_direct_gap_eV": 6.8, "least_direct_gap_at": "Γ", "band_gap_with_spin_orbit_eV": 6.66}, "ground_state": {"method": "r²SCAN", "program": "dft", "energy_above_hull_meV_per_atom": 15, "band_gap_eV": 5.42, "magnetic_order": "none"}, "notes_on_the_results": {"notes": ["The gap with spin–orbit coupling is HSE06's, plus the 0.01 eV that the coupling adds to the gap in r²SCAN on this structure."], "on_the_method": {"known_error": "In our tests on 19 crystals other than halides to which it gave over 6 eV, HSE06 missed the measured gap, mostly an edge of absorption, by 0.65 eV on average, and was usually too narrow."}}, "run_times": {"this_property": ["HSE06 single point with band energies (20 atoms, 3×3×3 k-mesh, bands at 7 k-points): 26 s on 16 vCPUs (AMD EPYC).", "r²SCAN+SOC single point with band energies (20 atoms, 36 k-points, with a search for the band edges over many further k-points): 21 s on 16 vCPUs (AMD EPYC).", "Together these used 13 vCPU-minutes.", "Of these, the runs added for a study of the band edges with spin–orbit coupling (methods run: r²SCAN+SOC) used 5.6 vCPU-minutes.", "A calculation may also rest on runs that weren't added for it."]}}